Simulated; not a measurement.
{"formula": "C9H13N5O5", "space_group": "P2_1", "property": "orbital make-up of the electronic states", "method": {"name": "r²SCAN+rVV10, with Löwdin's projections of the states", "program": "our DFT code", "known_error": "In our tests on 61 crystals, our DFT code and VASP agreed within 0.05 eV on a centre and 1 point on a share nine times in ten, but another choice of orbitals often changes a share by 10 to 60% of itself, and typically moves a centre by 0.1 eV, or by 0.3 for an early metal's d and 0.7 for a metal's p."}, "notes": ["Our DFT code projects the states on free atoms' orbitals, made orthogonal by Löwdin's method, and our own script averages over energy, so counts and shares are approximate.", "A shell's centre is the mean energy of the middle 80% of its filled states, over all its element's atoms, and its marks are the means around their 10% and 90% points. Its count includes its share of the bonds, so a formally empty shell has one too.", "Energies are from the valence-band top, and states are counted down to −12 eV. A shell may have gaps between its marks, so its centre is a mean and needn't be a level. Weight in a distant band can pull a mark far out, and the centre too.", "The shares of the highest filled and the lowest empty state are means over any states that are degenerate with them. Those within 0.3 eV can differ, since a flatter band nearby can outweigh that state.", "The rest of the states lies in shells that aren't named, such as most elements' outer s, or in no orbital, as between the atoms.", "The remaining notes are on the crystal's structure and ground state.", "The gap in r²SCAN+rVV10 is typically 20 to 30% too narrow, by our tests."], "caution": "Some of these results are doubtful; see the notes after them.", "values": {"filled_shells": {"C 2p": {"electrons_per_atom": 2.4, "centre_eV": -5.78, "lower_mark_eV": -9.7, "upper_mark_eV": -2.3}, "H 1s": {"electrons_per_atom": 0.6, "centre_eV": -5.97, "lower_mark_eV": -10.3, "upper_mark_eV": -2.9}, "O 2p": {"electrons_per_atom": 4.6, "centre_eV": -3.95, "lower_mark_eV": -8.2, "upper_mark_eV": -0.9}, "N 2p": {"electrons_per_atom": 3.5, "centre_eV": -5.02, "lower_mark_eV": -10.0, "upper_mark_eV": -0.8}}, "shares_within_0.3_eV_of_the_valence_band_top_percent": {"O 2p": 47, "N 2p": 36, "C 2p": 5, "H 1s": 1, "the rest": 11}, "shares_within_0.3_eV_of_the_conduction_band_bottom_percent": {"N 2p": 47, "C 2p": 28, "O 2p": 22, "the rest": 3}, "shares_of_the_highest_filled_state_percent": {"O 2p": 47, "N 2p": 36, "C 2p": 5, "H 1s": 1, "the rest": 10}, "shares_of_the_lowest_empty_state_percent": {"N 2p": 47, "C 2p": 26, "O 2p": 23, "H 1s": 1, "the rest": 3}}, "structure": {"cell": {"a": 8.368, "b": 6.449, "c": 11.079, "beta": 112.1}, "sites": [["C", "2a", 0.0948, 0.0103, 0.344], ["C", "2a", 0.1055, 0.5, 0.5416], ["C", "2a", 0.1848, 0.0819, 0.8792], ["C", "2a", 0.2082, 0.6047, 0.7677], ["C", "2a", 0.2322, 0.9583, 0.0039], ["C", "2a", 0.278, 0.5553, 0.5466], ["C", "2a", 0.2912, 0.7357, 0.9891], ["C", "2a", 0.3186, 0.6138, 0.1126], ["C", "2a", 0.4029, 0.6315, 0.6687], ["H", "2a", 0.0157, 0.4332, 0.0235], ["H", "2a", 0.0544, 0.5926, 0.8746], ["H", "2a", 0.1061, 0.8896, 0.2788], ["H", "2a", 0.0709, 0.0189, 0.8016], ["H", "2a", 0.1303, 0.1609, 0.3167], ["H", "2a", 0.1783, 0.9739, 0.4435], ["H", "2a", 0.1578, 0.2406, 0.8989], ["H", "2a", 0.2902, 0.0827, 0.8436], ["H", "2a", 0.3406, 0.0303, 0.0814], ["H", "2a", 0.3615, 0.2634, 0.2426], ["H", "2a", 0.4151, 0.7468, 0.9779], ["H", "2a", 0.4204, 0.1819, 0.407], ["H", "2a", 0.4335, 0.6386, 0.305], ["O", "2a", -0.0122, 0.4396, 0.4445], ["O", "2a", 0.0944, 0.9505, 0.0498], ["O", "2a", 0.2386, 0.4541, 0.1145], ["O", "2a", 0.4339, 0.6978, 0.2142], ["O", "2a", 0.4435, 0.6059, 0.4311], ["N", "2a", 0.081, 0.5251, 0.6595], ["N", "2a", 0.1719, 0.6331, 0.8744], ["N", "2a", 0.2959, 0.5491, 0.4329], ["N", "2a", 0.3646, 0.6539, 0.7742], ["N", "2a", 0.441, 0.1844, 0.3226]], "relaxed_in": "r²SCAN+rVV10", "starting_structure": "a measured one from the Crystallography Open Database"}, "ground_state": {"method": "r²SCAN+rVV10", "program": "our DFT code", "energy_above_hull_meV_per_atom": 229, "magnetic_order": "none"}, "notes_on_the_results": {"notes": ["What a shell has below the lowest energy that is counted, as in the 2s bands of N, O and F, is left out, so its count can be short. That limit may run through a band here, so the marks and centres of H 1s and N 2p may depend on it."]}, "run_times": {"this_property": ["Our DFT code, r²SCAN+rVV10 single point with density of states (64 atoms, 48 k-points, 378-point k-mesh for the density of states): 4.8 min on 16 vCPUs (Intel Xeon)."]}}